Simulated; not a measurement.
{"formula": "Ag2InF6", "space_group": "P4_2/mnm", "property": "relaxed structure and formation energy", "method": {"name": "r²SCAN", "program": "dft", "known_error": "On oxides and halides in our tests, it missed measured formation enthalpies by 0.07 eV per atom and volumes by 1% on average. Its competing phases and elements may have used any of our builds. Put on one zero, their energies agreed within 0.13 meV per atom in nine of ten, but about one magnetic run in fifty ended in another state."}, "notes": ["The hull is built from a list of measured and predicted phases of these elements, in the same method. Most of those were relaxed by a learned potential and then loosely by DFT, which in a few left the potential's cell as it was.", "In our tests the cohesive energies of 22 transition metals missed by 0.4 eV per atom on average, and a compound carries its elements' errors in proportion.", "The states at the Fermi level are averaged over about 0.1 eV.", "A label such as F1 counts that element's sites, in the structure's order.", "The formation energy is relative to fcc Ag, tetragonal In and F₂ molecules.", "Our list of phases has no other structure of this formula, so none was compared.", "Without a U, r²SCAN can turn an insulating oxide or halide with moments into a metal.", "r²SCAN can give a metal moments that are too large, or that the real one lacks, and can choose the wrong order."], "caution": "Some of these results are doubtful; see the notes after them.", "structure": {"cell": {"a": 5.043, "c": 10.711}, "sites": [["Ag", "4e", 0, 0, 0.3343], ["In", "2a", 0, 0, 0], ["F", "4f", 0.2874, 0.2874, 0], ["F", "8j", 0.308, 0.308, 0.3498]], "relaxed_in": "r²SCAN", "before_relaxation": {"source": "a calculated one from the Alexandria database", "space_group": "P4_2/mnm", "cell": {"a": 5.158, "c": 10.796}, "sites": [["Ag", "4e", 0, 0, 0.335], ["In", "2a", 0, 0, 0], ["F", "4f", 0.2855, 0.2855, 0], ["F", "8j", 0.3087, 0.3087, 0.349]]}}, "values": {"formation_energy_eV_per_atom": -1.931, "energy_above_hull_meV_per_atom": 27, "cohesive_energy_eV_per_atom": 3.42, "band_gap_eV": 0.0, "states_at_fermi_level_per_eV_per_atom": 0.32, "unenhanced_sommerfeld_coefficient_mJ_per_K2_per_mol_of_atoms": 0.76, "density_g_per_cm3": 5.42, "volume_Å3_per_atom": 15.14, "magnetic_order": "ferromagnetic", "kind_of_order_is_decided_in_this_method": true, "net_moment_μB_per_formula_unit": 1.0, "dimensions_of_bonding": 3, "is_polar": false, "nearest_neighbours_Å": {"In–F": 2.05, "Ag–F": 2.2}, "neighbours": {"Ag": "6 F (2 at 2.20, 2 at 2.33 and 2 at 2.40 Å) [AgF₆ octahedron, angles 70 to 105°]", "In": "6 F (2 at 2.05 and 4 at 2.11 Å) [InF₆ octahedron, angles 81 to 99°]", "F1": "1 In at 2.05 Å and 2 Ag at 2.33 Å", "F2": "1 In at 2.11 Å and 2 Ag at 2.20 and 2.40 Å"}, "shortest_distances_of_other_pairs_Å": {"Ag–Ag": 3.55, "Ag–In": 3.58}, "lowest_mixture_of_other_formulas": [{"formula": "Ag2InF5", "space_group": "Pnma", "share_of_atoms": 0.444, "formation_energy_eV_per_atom": -2.009, "structure_is_from": "Alexandria"}, {"formula": "AgF2", "space_group": "Pbca", "share_of_atoms": 0.333, "formation_energy_eV_per_atom": -1.328, "structure_is_from": "the Materials Project"}, {"formula": "InF3", "space_group": "R-3c", "share_of_atoms": 0.222, "formation_energy_eV_per_atom": -2.804, "structure_is_from": "the Materials Project"}], "energy_above_that_mixture_meV_per_atom": 27}, "notes_on_the_results": {"notes": ["A learned potential took the relaxation's first steps, and DFT finished it. Its relaxation looked for no distortion of lower symmetry, except any that an order of spins or orbitals brings. A separate calculation of its harmonic phonons, in the same method, gave an imaginary mode. That may mean that the crystal would distort at 0 K, but in a metal or a magnet it can also be only an error of that calculation. These values are for the structure as given.", "Through its 6 F, Ag shares edges with 1 Ag and 1 In, and corners with 4 Ag (Ag–F–Ag 120°) and 4 In. Through its 6 F, In shares edges with 2 Ag, and corners with 8 Ag.", "The relaxed crystal is itself among the listed phases, one from Alexandria."]}, "run_times": {"relaxation_and_ground_state": ["The learned potential PET-MAD, first guess at the structure, which DFT may not use (18 atoms): 12 s on 4 vCPUs (AMD EPYC).", "r²SCAN single point, 13 runs: from 9 s (18 atoms, 64 k-points, spin-polarised, light settings) to 48 s (18 atoms, 300 k-points, spin-polarised) on 4 vCPUs, summing to 5.0 min.", "r²SCAN single point, 4 runs (spin-polarised): from 17 s (18 atoms, 384 k-points) to 80 s (72 atoms, 96 k-points) on 16 vCPUs (AMD EPYC), summing to 2.6 min.", "r²SCAN relaxation (18 atoms, 144 k-points, spin-polarised, 6 steps): 27 s on 16 vCPUs (Intel Xeon).", "r²SCAN single point with band energies, 2 runs (18 atoms, 384 k-points, spin-polarised): 22 s (bands at 16 k-points) and 28 s (bands at 102 k-points) on 16 vCPUs (AMD EPYC).", "Together these used 82 vCPU-minutes."]}}